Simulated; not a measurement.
{"formula": "Rb4GeSiS6", "space_group": "Cm", "property": "refractive index and optical absorption", "method": {"name": "r²SCAN+rVV10 by independent particles, moved to HSE06's gap, without excitons, local fields, phonons or spin–orbit coupling", "program": "dft", "known_error": "In our tests on 54 crystals with direct gaps over 1.2 eV, it missed the refractive index measured below the gap by 3% on average, while Abbe numbers were about a quarter too high, and absorption near the edge was often only half the measured."}, "notes": ["The onsets share the error of HSE06's gap. In our tests on 150 semiconductors to which it gave 1 to 4 eV, HSE06 missed the measured gap by 0.3 eV on average, and was up to about 1 eV too narrow in ionic ones.", "Coordinates of k are in the reciprocal axes of the conventional cell.", "The remaining notes are on the crystal's structure and ground state.", "The gap in r²SCAN+rVV10 is typically 20 to 30% too narrow, by our tests."], "structure": {"cell": {"a": 13.233, "b": 6.842, "c": 9.531, "beta": 124.89}, "sites": [["Rb", "2a", 0, 0, 0], ["Rb", "2a", 0.163, 0, 0.724], ["Rb", "2a", 0.3842, 0, 0.5462], ["Rb", "2a", 0.7752, 0, 0.1757], ["Ge", "2a", 0.6974, 0, 0.5452], ["Si", "2a", 0.4621, 0, 0.18], ["S", "2a", 0.2893, 0, 0.1367], ["S", "2a", 0.4677, 0, 0.9668], ["S", "2a", 0.6912, 0, 0.766], ["S", "2a", 0.8755, 0, 0.5858], ["S", "4b", 0.0746, 0.2593, 0.3556]], "relaxed_in": "r²SCAN+rVV10", "starting_structure": "a calculated one from the Open Quantum Materials Database"}, "values": {"refractive_index_at_long_wavelengths": 1.92, "electronic_permittivity": 3.68, "refractive_index_at_589_nm": 1.97, "refractive_index_at_589_nm_by_polarisation": {"along b": 1.9, "along a": 2.01, "perpendicular to the ab plane": 2.01}, "birefringence_at_long_wavelengths": 0.102, "birefringence_at_589_nm": 0.118, "abbe_number": 23, "onset_of_direct_absorption_at_1_per_μm_eV": 3.91, "onset_above_band_gap_eV": 0.39, "onset_of_direct_absorption_at_10_per_μm_eV": 4.79, "direct_absorption_at_589_nm_per_μm": 0, "efficiency_of_an_ideal_solar_cell_0.5_μm_thick_by_direct_absorption_percent": 0.2}, "ground_state": {"method": "r²SCAN+rVV10", "program": "dft", "energy_above_hull_meV_per_atom": 1, "magnetic_order": "none"}, "notes_on_the_results": {"notes": ["Every transition is moved up by 0.76 eV, which makes the least direct gap 3.62 eV, as in HSE06. The band gap in HSE06 is 3.53 eV, and without phonons nothing is absorbed between the two.", "The transition across r²SCAN+rVV10's least direct gap, at the zone-boundary point k = (1, 0, −0.5), is forbidden or nearly so: its Kane energy 2|p|²/m is under 0.01 eV. The first transition at that point whose mean Kane energy is 1 eV or more lies 1.87 eV higher.", "Some polarisation reaches 1 per μm at 3.85 eV, and at 4.11 eV all of them do, a spread of 0.26 eV. The first polarisation lies at 14° from a and the last at 52° from a, 66° apart.", "Up to 11 eV, the mean ε₂, smoothed by 0.1 eV, has peaks of 2.5 at 5.5 eV, 5.1 at 6.7 eV, 7.8 at 7.7 eV and 6.8 at 8.7 eV.", "The remaining notes are on the crystal's structure and ground state.", "The crystal's relaxation began in space group P1 with 12 atoms in the primitive cell, and ended within 0.03 Å of the higher symmetry of space group Cm."]}, "run_times": {"this_property": ["HSE06 single point with band energies (12 atoms, 36 k-points, bands at 7 k-points): 28 s on 16 vCPUs (AMD EPYC).", "r²SCAN+rVV10 single point with independent-particle optics (12 atoms, 48 k-points, 108 bands, k·p interpolation between the k-points): 16 s on 16 vCPUs (AMD EPYC).", "r²SCAN+rVV10 single point with independent-particle optics (12 atoms, 48 k-points, 1 k-point for the optics, 27 empty bands): 20 s on 16 vCPUs (AMD EPYC).", "Together these used 17 vCPU-minutes."]}}